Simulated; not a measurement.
{"formula": "La3PtCu2In3", "space_group": "P-62m", "property": "plasma frequency and Fermi velocity", "method": {"name": "r²SCAN", "program": "The DFT code and BoltzTraP2 26.3.1", "known_error": "In our tests on 28 metals, its plasma frequencies missed the measured ones by 13% in the median and were mostly too high, most of all in the magnets Fe and FeSn, at 1.7 and 2.6 times the measured."}, "notes": ["BoltzTraP2 interpolated the bands from 209 irreducible k-points. The sums over the Fermi surface are at 300 K, without spin–orbit coupling. The plasma frequency is Drude's, unscreened. All electrons are taken to have one mean free path λ, which isn't calculated. Correlations that make electrons heavier are left out."], "structure": {"cell": {"a": 7.568, "c": 4.316}, "sites": [["La", "3f", 0.4126, 0, 0], ["Pt", "1a", 0, 0, 0], ["Cu", "2d", "1/3", "2/3", 0.5], ["In", "3g", 0.754, 0, 0.5]], "relaxed_in": "r²SCAN", "starting_structure": "a calculated one from the Open Quantum Materials Database"}, "values": {"plasma_frequency_eV": 2.84, "rms_fermi_velocity_1e5_m_per_s": 3.44, "resistivity_times_mean_free_path_1e-16_ohm_m2": 22.1, "lowest_plasma_frequency_eV": 2.53, "highest_plasma_frequency_eV": 3.38, "resistivity_times_mean_free_path_along_best_axis_1e-16_ohm_m2": 14.7, "resistivity_times_mean_free_path_along_worst_axis_1e-16_ohm_m2": 29.6}, "ground_state": {"method": "r²SCAN", "program": "dft", "energy_above_hull_meV_per_atom": 54, "magnetic_order": "none"}, "notes_on_the_results": {"notes": ["The plasma frequency is 2.53 eV in the ab plane and 3.38 along c, with a root mean square of 2.84. On their own k-mesh, these sums have 0.62 states per eV and atom at the Fermi level.", "The resistivity times λ is 29.6 × 10⁻¹⁶ Ω m² in the ab plane and 14.7 along c, with a harmonic mean of 22.1."]}, "run_times": {"this_property": ["r²SCAN single point with band energies, 2 runs (9 atoms, 243 k-points): 34 s (bands at 96 k-points) and 52 s (bands at 42 k-points) on 4 vCPUs.", "r²SCAN single point with band energies, 3 runs (9 atoms, 243 k-points): from 18 s (bands at 209 k-points) to 33 s (bands at 320 k-points) on 16 vCPUs (AMD EPYC), summing to 82 s.", "BoltzTraP2, band interpolation and Boltzmann transport, 3 runs (9 atoms, 7 bands): from 3 s (42 irreducible k-points) to 4 s (209 irreducible k-points) on 4 vCPUs (AMD EPYC), summing to 11 s.", "Together these used 28 vCPU-minutes."]}}